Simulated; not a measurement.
{"formula": "SrSi", "space_group": "Cmcm", "property": "phonon-limited electrical resistivity", "method": {"name": "Harmonic phonons and their coupling to the electrons by linear response in r²SCAN, without spin–orbit coupling, and then the Boltzmann equation, whose result our own script scales to the converged plasma energy", "program": "dft", "known_error": "In our tests it gave 0.35 to 1.6 times the measured resistivities of 37 compounds, and typically 0.85 times."}, "notes": ["The mesh of phonons stands for a supercell 11 Å wide. The electrons' smearing of 0.4 eV, with which the phonons were calculated, can hide a weak charge-density wave. For the sums over the Fermi surface, the phonons and their coupling were interpolated onto a much denser mesh.", "The resistivity that is given without an axis is the inverse of the conductivity's mean over directions, the mean free path is a mean too, and the plasma energy a root mean square.", "In our tests on 20 superconductors, λ in r²SCAN was typically 1.5 times the value inferred from experiment."], "caution": "Some of these results are doubtful; see the notes after them.", "values": {"resistivity_300K_microohm_cm": 42, "resistivity_by_axis_300K_microohm_cm": {"a": 50, "b": 98, "c": 24}, "resistivity_rise_300K_percent_per_K": 0.38, "resistivity_77K_microohm_cm": 5.2, "resistivity_of_8nm_wire_along_best_of_three_axes_300K_microohm_cm": 44, "current_weighted_mean_free_path_300K_nm": 11, "drude_lifetime_300K_fs": 23, "electronic_thermal_conductivity_by_wiedemann_franz_300K_W_per_m_K": 18, "plasma_energy_eV": 2.3, "plasma_energy_by_axis_eV": {"a": 2.1, "b": 1.4, "c": 3.0}, "root_mean_square_fermi_speed_1e6_m_per_s": 0.45, "states_of_both_spins_at_fermi_level_per_eV_per_atom": 0.28, "electron_phonon_coupling_lambda": 0.18, "transport_electron_phonon_coupling": 0.2, "phonon_energy_below_which_half_of_the_transport_coupling_lies_meV": 23, "phonon_energy_below_which_half_of_the_resistivity_at_77K_lies_meV": 16}, "structure": {"cell": {"a": 4.825, "b": 11.321, "c": 4.054}, "sites": [["Sr", "4c", 0, 0.1385, 0.25], ["Si", "4c", 0, 0.4363, 0.25]], "relaxed_in": "r²SCAN", "starting_structure": "a measured one from the Crystallography Open Database"}, "ground_state": {"method": "r²SCAN", "program": "dft", "energy_above_hull_meV_per_atom": 0, "magnetic_order": "none"}, "notes_on_the_results": {"notes": ["In μΩ cm, the resistivity is 1207 times the transport coupling, λ_tr, over the square of the plasma energy in eV, times 0.93 for how fully 300 K excites the phonons, and times 0.96 for the rest: the current favours the states that scatter least, and the bands change within kT of the Fermi level. The rise with temperature and the value at 77 K are by Ziman's formula, which at 77 K lay 10 to 80% above the full Boltzmann equation in our tests.", "The wire is a square one along c, the best of three directions at right angles, whose walls scatter every electron diffusely. Wires in other directions may differ: in our two tests on cubic metals, they gave up to 7% more in NiAl, and about twice as much in ReO₃.", "The mean free path isn't scaled to the converged plasma energy, and its convergence with the mesh for the Fermi surface wasn't checked. With an eighth of the points on the mesh for the Fermi surface, the resistivity comes out within 1%, and the wire's differs by 1%. The full mesh's density of states is within 3% of the converged one. The phonons' own mesh wasn't refined. The phonons were calculated directly at none of the wavevectors that would double the primitive cell, so an instability there could be missed."]}, "run_times": {"this_property": ["r²SCAN single point (4 atoms, 80 k-points): 4 s on 4 vCPUs (Intel Xeon 6975P-C).", "r²SCAN relaxation, 2 runs (4 atoms, 4 steps): 6 s (336 k-points) and 49 s (1,920 k-points) on 4 vCPUs (AMD EPYC).", "r²SCAN DFPT electron–phonon coupling with its ground state, Boltzmann resistivity and Eliashberg equations (4 atoms, 405 k-points, 15-point q-mesh, 7,680-point fine k- and q-mesh): 47 min on 16 vCPUs (Intel Xeon).", "Together these used 12 vCPU-hours."]}}